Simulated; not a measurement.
{"formula": "Sc3AuSi3", "space_group": "Pnma", "property": "relaxed structure and formation energy", "method": {"name": "r²SCAN", "program": "our DFT code", "known_error": "On alloys and other crystals with few anions or none in our tests, it missed measured formation enthalpies by 0.05 eV per atom and volumes by 1.5% on average. Its competing phases and elements may have used any of our builds. Put on one zero, their energies agreed within 0.13 meV per atom in nine of ten, but about one magnetic run in fifty ended in another state."}, "notes": ["A learned potential took the relaxation's first steps, and DFT finished it. No distortion of lower symmetry was looked for, except any that an order of spins or orbitals brings, so the crystal may be unstable against one.", "The values with spin–orbit coupling rest on a further run, with no atom moved. All the others leave it out. In our tests on six compounds, our DFT code and VASP differed by 0.01 eV per atom on average in the coupling's effect on the formation energy.", "The hull is built from a list of measured and predicted phases of these elements, in the same method. Most of those were relaxed by a learned potential and then loosely by DFT, which in a few left the potential's cell as it was.", "In our tests the cohesive energies of 22 transition metals missed by 0.4 eV per atom on average, and a compound carries its elements' errors in proportion.", "The states at the Fermi level are averaged over about 0.1 eV.", "A label such as Sc1 counts that element's sites, in the structure's order.", "The formation energy is relative to hcp Sc (ferromagnetic in r²SCAN, unlike the real metal; the moments lower that metal by about 40 meV per Sc atom), fcc Au and diamond Si.", "Our list of phases has no other structure of this formula, so none was compared."], "structure": {"cell": {"a": 11.773, "b": 4.043, "c": 10.397}, "sites": [["Sc", "4c", 0.0222, 0.25, 0.1264], ["Sc", "4c", 0.0983, 0.25, 0.4214], ["Sc", "4c", 0.3013, 0.25, 0.1605], ["Au", "4c", 0.1784, 0.25, 0.8856], ["Si", "4c", 0.04, 0.25, 0.6799], ["Si", "4c", 0.3276, 0.25, 0.5236], ["Si", "4c", 0.3483, 0.25, 0.7476]], "relaxed_in": "r²SCAN", "before_relaxation": {"source": "a guess, made by putting other elements into another crystal's structure, and relaxing or resizing it with learned potentials", "space_group": "Pnma", "cell": {"a": 11.762, "b": 4.035, "c": 10.46}, "sites": [["Sc", "4c", 0.022, 0.25, 0.1243], ["Sc", "4c", 0.098, 0.25, 0.4225], ["Sc", "4c", 0.3011, 0.25, 0.159], ["Au", "4c", 0.1785, 0.25, 0.8831], ["Si", "4c", 0.0409, 0.25, 0.6825], ["Si", "4c", 0.3258, 0.25, 0.5218], ["Si", "4c", 0.3495, 0.25, 0.7461]]}}, "values": {"formation_energy_eV_per_atom": -0.837, "energy_above_hull_meV_per_atom": 5, "cohesive_energy_eV_per_atom": 5.05, "band_gap_eV": 0.0, "states_at_fermi_level_per_eV_per_atom": 0.29, "unenhanced_sommerfeld_coefficient_mJ_per_K2_per_mol_of_atoms": 0.68, "density_g_per_cm3": 5.58, "volume_Å3_per_atom": 17.67, "magnetic_order": "none", "formation_energy_with_spin_orbit_eV_per_atom": -0.85, "band_gap_with_spin_orbit_eV": 0.0, "states_at_fermi_level_with_spin_orbit_per_eV_per_atom": 0.29, "dimensions_of_bonding": 3, "is_polar": false, "nearest_neighbours_Å": {"Si–Si": 2.34, "Au–Si": 2.46, "Sc–Si": 2.76}, "neighbours": {"Sc1": "7 Si at 2.77 to 2.95 Å, 3 Au at 3.11 Å and 5 Sc at 3.19 to 3.42 Å", "Sc2": "6 Si at 2.77 to 2.90 Å, 7 Sc at 3.19 to 3.62 Å and 2 Au at 3.34 Å", "Sc3": "6 Si (2 at 2.76, 2 at 2.83 and 2 at 2.90 Å), 3 Au (2 at 3.10 and 1 at 3.20 Å) and 6 Sc at 3.31 to 3.62 Å", "Au": "4 Si (1 at 2.46, 2 at 2.48 and 1 at 2.69 Å) and 8 Sc at 3.10 to 3.34 Å", "Si1": "1 Si at 2.38 Å, 1 Au at 2.69 Å and 7 Sc at 2.76 to 2.95 Å", "Si2": "1 Si at 2.34 Å, 2 Au at 2.48 Å and 6 Sc (1 at 2.77, 2 at 2.89 and 3 at 2.90 Å)", "Si3": "2 Si at 2.34 and 2.38 Å, 1 Au at 2.46 Å and 6 Sc (2 at 2.78 and 4 at 2.83 Å)"}, "lowest_mixture_of_other_formulas": [{"formula": "ScSi", "space_group": "Cmcm", "share_of_atoms": 0.571, "formation_energy_eV_per_atom": -0.87, "structure_is_from": "the Materials Project"}, {"formula": "ScAuSi", "space_group": "P-6m2", "share_of_atoms": 0.429, "formation_energy_eV_per_atom": -0.805, "structure_is_from": "the Materials Project"}], "energy_above_that_mixture_meV_per_atom": 5}, "notes_on_the_results": {"notes": ["The relaxed crystal is itself among the listed phases, one built by analogy with a form of Sc₃PtSi₃.", "No lower state came from starting with parallel spins."]}, "run_times": {"relaxation_and_ground_state": ["The learned potential PET-MAD, first guess at the structure, which DFT may not use (28 atoms): 9 s on 4 vCPUs (Intel Xeon).", "Our DFT code, r²SCAN single point (28 atoms, 20 k-points, spin-polarised): 46 s on 4 vCPUs (Intel Xeon).", "Our DFT code, r²SCAN single point, 4 runs (28 atoms): from 7 s (84 k-points, light settings) to 27 s (192 k-points) on 16 vCPUs, summing to 70 s.", "Our DFT code, r²SCAN relaxation (28 atoms, 84 k-points, 6 steps): 54 s on 16 vCPUs (Intel Xeon).", "Our DFT code, r²SCAN single point with band energies (28 atoms, 96 k-points, bands at 117 k-points): 63 s on 16 vCPUs (Intel Xeon).", "Our DFT code, r²SCAN single point with density of states (28 atoms, 63 k-points, 504-point k-mesh for the density of states): 14 s on 16 vCPUs (AMD EPYC).", "Our DFT code, r²SCAN+SOC single point with density of states (28 atoms, 63 k-points, 504-point k-mesh for the density of states): 63 s on 16 vCPUs (AMD EPYC).", "Together these used 74 vCPU-minutes."]}}